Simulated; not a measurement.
{"reaction": "[WO₂F₃(H₂O)]⁻ + H⁺ + e⁻ ⇌ [WOF₃(OH)(H₂O)]⁻", "what": "Reduction of W(VI) with 3 × fluoride, at a net charge of −1, to W(V), with a proton for each electron", "ligand": {"name": "fluoride", "as_a_neutral_molecule": "HF", "SMILES_without_its_movable_protons,_and_with_its_donors_numbered": "[F-:1]"}, "about": "An equilibrium in water at 25 °C and infinite dilution, of the sort that decides what wet etches, cleans and polishes dissolve and keep in solution. A complex here has one central atom, and is given in its lowest form found, with whatever number of bound waters that has. Ions and ligands are crossed to fill series, so many of these species would really precipitate, polymerise or react further, or form too slowly to be seen, and none of that is considered.", "series": ["Reduction of M(VI) with 3 × fluoride, at a net charge of −1, to M(V), with a proton for each electron", "Reduction of W(VI) with 3 × L, at a net charge of −1, to W(V), with a proton for each electron", "Reduction of W(VI) with n × fluoride, at a net charge of −1, to W(V), with a proton for each electron", "Reduction of W(VI) with 3 × fluoride, at a net charge of q, to W(V), with a proton for each electron"], "method": {"solvent": "There are two models of the water, both inside a continuum. The fuller one gives each solute 12 explicit outer waters, beyond any that are bound to its centre. The other has no outer waters. The continuum has no hydrogen bonds, and hydrates small or highly charged ions too weakly, so without outer waters a reaction that neutralises charge is often too favourable by many powers of ten.", "structures": "The learned potential OrbMol-v2, with a cheap continuum and corrections from DFT, searched the number of bound waters, the donors, the protons' places, the shape and the conformation. The lowest forms were then relaxed in B3LYP-D4 by PySCF, in C-PCM water with SMD's radii, with def2-SVP on H to F, def2-TZVP on heavier atoms (less the main groups' f functions), and diffuse functions on N, chalcogens and halogens. They were ranked by their free energy in ωB97M-V, the main method, less 8 kJ/mol for each bound water, which is our estimate of its gain from outer waters. The lowest was given outer waters, as were any close second and any likely form with one or two more bound waters, which may last only among outer ones. The lowest of those was then taken, by that method and the potential's vibrations, or by DFT's own where those were in doubt. It's used in every method. The model with no outer waters uses the form from which that cluster was begun, which needn't be its own lowest. Except under its clusters, a species is described below as it is with no outer waters.", "outer_waters": "The learned potential searched about 250 arrangements of the outer waters on that form, and B3LYP-D4 relaxed the whole of the likeliest cluster in which the solute keeps its protons and ligands. Its vibrations are from one-sided differences of DFT's forces, less the potential's estimate of their anharmonic error. A solute X has the chemical potential of X(H₂O)₁₂, less that of (H₂O)₁₂ at a twelfth of the liquid's concentration. One minimum so stands for the liquid's many arrangements. Bound waters may come off as it relaxes, which leaves more than 12 outer ones, and those further ones are subtracted at water's own chemical potential. The solute's conformation isn't searched again among the waters, so it may keep an inner hydrogen bond that they would really open. A free ligand, or an ion with only water's ligands, usually has the mean of two or three independent searches. Any CCSD(T) value with outer waters is ωB97M-V's, plus what CCSD(T) changes in the reaction without them, in which each proton is for this counted as H₃O⁺ less H₂O. There is none if a species has another form among the waters.", "free_energies": "All methods share the terms for nuclear motion: a rigid rotor with B3LYP-D4's unscaled harmonic vibrations, from differences of its forces, with Grimme's free-rotor entropy for modes under about 100 cm⁻¹. Small imaginary wavenumbers, which waters' nearly free turns often give, count as real. The terms include the spin's multiplicity and the symmetry number, which for a complex and its clusters is that of its donors on the nearest ideal polyhedron, halved if it's chiral and its ligand isn't. A linear complex has the whole molecule's, if that is larger. Other forms, conformers and orbital degeneracy aren't counted. Solutes are at 1 mol/L, and water is the pure liquid.", "stand_ins": "So it searched again, with a closed-shell element standing in for the centre, for the forms and outer waters of [WO₂F₃(H₂O)]⁻, and for the forms and outer waters of [WOF₃(OH)(H₂O)]⁻. DFT relaxed both results with the real element, and the second was taken if it was clearly lower or a new form.", "energies": "Final energies are single points by PySCF, in the def2-TZVPD basis with density fitting, in SMD's continuum of water at 25 °C, with SMD18's radii for Br and I and at least 2 Å for each metal. Elements past Kr have def2's scalar-relativistic core potentials, and there is no other relativity, no spin–orbit coupling and no counterpoise correction. The second continuum is C-PCM, with 1.2 times the van der Waals radii (1.32 Å for H, and at least 2.4 Å for metals) and no surface tensions. The values in a vacuum are on the same structures. There most ions with two or more negative charges don't bind their last electrons, which only the basis holds in. Open shells are unrestricted. Several fillings of the centre's open shell were tried where its levels lie close.", "water": "With outer waters, a water molecule's chemical potential is the step from (H₂O)₁₂ to (H₂O)₁₃, by the means of about 16 searches of each. Without them, it's that of one molecule in the continuum, at 55.34 mol/L.", "electrons": "The electron is at the standard hydrogen electrode, with H₂ gas at 1 bar calculated in the same method.", "properties": "Charges, spins and Wiberg's bond orders are of ωB97M-V's orbitals in SMD, in intrinsic atomic orbitals that are built on the free atoms' Hartree–Fock orbitals. The frontier levels are that calculation's too, where the lowest empty one is often a diffuse state, and the dipole is about the centre of mass.", "tests": "Of 464 species that were searched again with twice the starts, 13 came out over 14 kJ/mol lower with outer waters, which is 2.5 powers of ten in a constant, and 13 as much higher. The largest fall was 25 kJ/mol. Of 925 searches of outer waters on ions that had several, 1 ended over 25 kJ/mol above their middle one, or the lower of two. Such a stray is left out, but wouldn't be noticed in a complex with a ligand, which nearly always has only one. In 189 reactions with no outer waters, ωB97M-V/def2-QZVPPD was 2.9 kJ/mol from the main method on average (4.2% of their free energies' mean size). In 189 reactions with no outer waters, ωB97M-V by Psi4 was 0.9 kJ/mol from the main method on average (1.3% of their free energies' mean size).", "runs": "The runs below include those on rival forms, whose warnings needn't apply to the forms that are used."}, "results": [{"model": "with 12 outer waters", "equation": "[WO₂F₃(H₂O)]⁻ + H⁺ + e⁻ ⇌ [WOF₃(OH)(H₂O)]⁻", "known_error": "Against 76 potentials that were measured, or follow from measured constants, ωB97M-V's values with 12 outer waters were 0.20 V off on average (34% of their mean size), with a mean error of +0.12. The other methods' average misses were: PBE0-D3(BJ) 0.19, r²SCAN-D4 0.31, CCSD(T) 0.08 (on 12). Between like-charged cases that differ only in the ion or the ligand, the 104 changes were off by 35% of their measured mean size, and 96% of the 83 of 0.2 V or more had the right sign. Within one oxidation state, the 46 changes were off by 14% of their measured mean size, and 100% of the 35 of 0.2 V or more had the right sign. The check of ωB97M-V, whose marks were 0.3 V, 50% and 85%, was passed. For the 6 with this case's charges, the mean error was +0.17, with a standard deviation of 0.39. Too few have this ion or this ligand to give an error for those.", "scatter": "Independent searches of one solute's outer waters scatter by about 6 kJ/mol, which here is a standard deviation of about 0.08 in the value.", "standard potential against the hydrogen electrode, in V": {"ωB97M-V": -0.32, "PBE0-D3(BJ)": -0.42, "r²SCAN-D4": -0.71}, "agreement": "The 3 methods agree in sign, and span 0.39, or 122% of ωB97M-V's value. They share the structures and the model of the water, whose errors aren't in that spread."}, {"model": "with no outer waters", "equation": "[WO₂F₃(H₂O)]⁻ + H⁺ + e⁻ ⇌ [WOF₃(OH)(H₂O)]⁻", "known_error": "Against 76 potentials that were measured, or follow from measured constants, ωB97M-V's values with no outer waters were 0.47 V off on average (83% of their mean size), with a mean error of +0.43. The other methods' average misses were: PBE0-D3(BJ) 0.36, r²SCAN-D4 0.27, LC-ωPBE-D3(BJ) 0.44, CCSD(T) 0.29 (on 12). Between like-charged cases that differ only in the ion or the ligand, the 104 changes were off by 29% of their measured mean size, and 99% of the 83 of 0.2 V or more had the right sign. Within one oxidation state, the 46 changes were off by 18% of their measured mean size, and 100% of the 35 of 0.2 V or more had the right sign. The check of ωB97M-V, whose marks were 0.3 V, 50% and 85%, was missed. For the 6 with this case's charges, the mean error was +0.29, with a standard deviation of 0.45. Too few have this ion or this ligand to give an error for those.", "standard potential against the hydrogen electrode, in V": {"ωB97M-V": -0.41, "PBE0-D3(BJ)": -0.52, "r²SCAN-D4": -0.82, "LC-ωPBE-D3(BJ)": -0.34}, "agreement": "The 4 methods agree in sign, and span 0.48, or 117% of ωB97M-V's value. They share the structures and the model of the water, whose errors aren't in that spread.", "in_another_continuum": {"ωB97M-V in C-PCM": -0.4}}], "change_per_unit_of_pH_V": -0.059, "free_energy's_parts_kJ_per_mol, with H₂ as the reductant": {"ωB97M-V energy in a vacuum": 22.4, "ωB97M-V SMD solvation": -4.6, "B3LYP-D4 nuclear motion, with spin and symmetry": 21.9, "total with no outer waters": 39.7, "ωB97M-V change to the model with outer waters": -8.9, "total with 12 outer waters": 30.8}, "species": [{"species": "[WO₂F₃(H₂O)]⁻", "spin": "singlet", "coordination_number": 6, "shape": "distorted octahedral", "opposite_each_other": ["F and F", "F and O", "H₂O and O"], "bonds_to_the_centre": [{"donor": "F", "B3LYP-D4_lengths_Å": [1.932, 1.934, 1.999], "ωB97M-V_bond_orders": [0.59, 0.59, 0.47]}, {"donor": "O", "B3LYP-D4_lengths_Å": [1.732, 1.746], "ωB97M-V_bond_orders": [1.68, 1.6]}, {"donor": "H₂O", "B3LYP-D4_lengths_Å": [2.368], "ωB97M-V_bond_orders": [0.19]}], "ωB97M-V_charges_e": {"W": 2.17, "F, on average": -0.6, "H₂O": 0.13, "O, on average": -0.75}, "most_positive_proton": {"on": "O", "ωB97M-V_charge_e": 0.435, "B3LYP-D4_bond_length_Å": 0.971}, "ωB97M-V_levels_eV": {"highest filled": -10.706, "lowest empty": 0.763}, "ωB97M-V_dipole_D": 6.87, "ωB97M-V_SMD_solvation_energy_kJ_per_mol": -284.5, "B3LYP-D4_zero_point_energy_kJ_per_mol": 96.0, "symmetry_number": 1, "searched": {"relaxations by the learned potential": 704, "constitutions ranked by DFT": 23, "forms that DFT began to relax": 23}, "other_forms": [{"form": "[WO₂F₃]⁻", "spin": "singlet", "shape": "trigonal bipyramidal", "donors": {"F": 3, "O": 2}, "free_energy_above_it_with_no_outer_waters_kJ_per_mol": {"ωB97M-V": 4.5, "PBE0-D3(BJ)": -1.8, "r²SCAN-D4": 5.3, "LC-ωPBE-D3(BJ)": 1.0}}], "B3LYP-D4_harmonic_wavenumbers_cm⁻¹": "137 144 172 178 206 223 234 275 278 311 347 378 475 547 567 574 882 966 1572 3750 3828", "B3LYP-D4_atoms_Å": "W 0.000 0.000 0.000; F 1.603 0.277 1.046; F -0.877 0.637 1.680; F -1.813 -0.514 -0.427; O -0.183 -1.894 1.409; O 0.730 -1.169 -1.073; O 0.049 1.482 -0.894; H 0.513 -2.566 1.319; H -0.267 -1.718 2.361", "its_clusters_with_outer_waters": [{"hydrogen_bonds_given_to_the_outer_waters": 2, "hydrogen_bonds_taken_from_them": 6, "ωB97M-V_charge_on_them_e": -0.1, "B3LYP-D4_bonds_to_the_centre_Å": {"F": [1.934, 1.937, 2.061], "O": [1.729, 1.74], "H₂O": [2.289]}, "ωB97M-V_chemical_potential_less_that_with_no_outer_waters_kJ_per_mol": 7.9}], "the_first_cluster's_B3LYP-D4_atoms_Å": "W 0.000 0.000 0.000; F 0.560 0.727 1.702; F -1.849 0.489 0.768; F -1.104 -1.040 -1.205; O -0.400 -1.809 1.343; O 1.493 -0.812 -0.373; O 0.098 1.443 -0.947; H -0.303 -2.730 0.936; H -1.228 -1.823 1.866; O -0.048 -4.228 0.404; H 0.383 -4.685 1.168; H -0.910 -4.680 0.227; O -4.066 1.491 -0.452; H -3.235 1.198 -0.022; H -4.348 2.269 0.053; O 1.731 -2.471 3.152; H 1.416 -2.198 4.047; H 1.046 -2.123 2.545; O -3.321 -2.528 -0.114; H -2.610 -2.060 -0.593; H -3.174 -2.271 0.819; O -5.572 -0.821 -0.074; H -4.852 -1.473 -0.222; H -5.123 0.047 -0.209; O 1.744 -3.400 -1.549; H 1.792 -2.475 -1.237; H 1.104 -3.802 -0.921; O -0.956 0.099 4.123; H -1.692 -0.409 3.721; H -0.413 0.365 3.358; O -5.621 -1.251 2.635; H -6.000 -0.487 3.095; H -5.703 -1.039 1.668; O -2.540 -5.167 -0.227; H -2.996 -5.656 0.474; H -2.915 -4.253 -0.189; O 1.356 -5.112 2.584; H 1.516 -4.181 2.890; H 0.827 -5.522 3.284; O 0.697 -1.549 5.553; H 0.045 -0.960 5.094; H 0.158 -2.215 6.007; O -2.891 -1.242 2.507; H -3.866 -1.267 2.683; H -2.757 -0.473 1.914"}, {"species": "[WOF₃(OH)(H₂O)]⁻", "spin": "doublet", "spins_tried": ["doublet"], "ωB97M-V_⟨S²⟩": 0.754, "coordination_number": 6, "shape": "distorted octahedral", "opposite_each_other": ["F and F", "F and OH", "H₂O and O"], "bonds_to_the_centre": [{"donor": "F", "B3LYP-D4_lengths_Å": [1.971, 1.974, 1.988], "ωB97M-V_bond_orders": [0.55, 0.55, 0.52]}, {"donor": "O", "B3LYP-D4_lengths_Å": [1.722], "ωB97M-V_bond_orders": [1.77]}, {"donor": "OH", "B3LYP-D4_lengths_Å": [1.97], "ωB97M-V_bond_orders": [0.71]}, {"donor": "H₂O", "B3LYP-D4_lengths_Å": [2.404], "ωB97M-V_bond_orders": [0.18]}], "ωB97M-V_charges_e": {"W": 2.0, "F, on average": -0.63, "H₂O": 0.12, "O": -0.71, "OH": -0.51}, "ωB97M-V_spin_on_the_centre": 0.93, "most_positive_proton": {"on": "O", "ωB97M-V_charge_e": 0.431, "B3LYP-D4_bond_length_Å": 0.971}, "ωB97M-V_levels_eV": {"highest filled": -7.33, "lowest empty": 0.873}, "ωB97M-V_dipole_D": 6.69, "ωB97M-V_SMD_solvation_energy_kJ_per_mol": -289.1, "B3LYP-D4_zero_point_energy_kJ_per_mol": 120.8, "symmetry_number": 1, "searched": {"relaxations by the learned potential": 352, "constitutions ranked by DFT": 13, "forms that DFT began to relax": 20}, "other_forms": [{"form": "[WOF₃(OH)]⁻", "spin": "doublet", "shape": "trigonal bipyramidal", "donors": {"F": 3, "O": 1, "OH": 1}, "free_energy_above_it_with_no_outer_waters_kJ_per_mol": {"ωB97M-V": 4.7, "PBE0-D3(BJ)": -2.3, "r²SCAN-D4": 3.8, "LC-ωPBE-D3(BJ)": 1.4}}], "B3LYP-D4_harmonic_wavenumbers_cm⁻¹": "109 132 136 152 179 189 207 213 252 254 256 372 402 498 512 532 555 590 795 954 1568 3752 3756 3829", "B3LYP-D4_atoms_Å": "W 0.000 0.000 0.000; F 0.631 0.959 1.605; F -0.155 -1.421 -1.357; F -1.079 -1.152 1.209; O 1.528 -1.629 0.889; O -1.184 1.114 -0.568; O 1.674 0.564 -0.872; H 1.293 -1.984 1.762; H 1.860 0.120 -1.715; H 2.448 -1.328 0.967", "its_clusters_with_outer_waters": [{"hydrogen_bonds_given_to_the_outer_waters": 3, "hydrogen_bonds_taken_from_them": 6, "ωB97M-V_charge_on_them_e": -0.09, "B3LYP-D4_bonds_to_the_centre_Å": {"F": [1.98, 2.009, 2.013], "O": [1.721], "OH": [1.973], "H₂O": [2.245]}, "ωB97M-V_chemical_potential_less_that_with_no_outer_waters_kJ_per_mol": -1.0}], "the_first_cluster's_B3LYP-D4_atoms_Å": "W 0.000 0.000 0.000; F 0.291 1.343 1.465; F 0.259 -1.410 -1.366; F -0.200 -1.452 1.379; O 2.118 -0.536 0.518; O -1.679 0.313 -0.208; O 0.828 1.294 -1.238; H 2.424 -0.753 1.443; H 0.740 1.147 -2.218; H 2.912 -0.295 -0.022; O 2.722 -1.623 -2.678; H 1.851 -1.571 -2.235; H 3.306 -1.051 -2.136; O 0.557 1.345 -3.924; H 1.283 0.859 -4.381; H 0.803 2.298 -3.948; O -0.041 3.896 -1.107; H 0.181 2.932 -1.094; H 0.486 4.252 -0.371; O 1.401 1.030 3.956; H 0.946 1.167 3.100; H 1.998 1.813 4.034; O 2.894 -1.043 3.019; H 3.837 -0.854 3.135; H 2.419 -0.292 3.461; O 3.014 3.278 3.811; H 2.716 3.452 2.882; H 3.950 3.038 3.734; O 1.071 4.094 -3.634; H 2.017 4.284 -3.547; H 0.718 4.135 -2.711; O 4.221 0.110 -1.059; H 5.108 0.005 -0.683; H 4.041 1.083 -1.101; O 2.505 -0.272 -5.036; H 3.358 0.160 -5.191; H 2.628 -0.791 -4.199; O 1.913 3.611 1.314; H 2.487 3.376 0.552; H 1.289 2.858 1.362; O -0.446 -1.251 4.110; H 0.151 -0.514 4.329; H -0.371 -1.328 3.136; O 3.164 2.593 -1.000; H 2.286 2.135 -1.119; H 3.235 3.207 -1.747"}], "run_times": ["a search by a learned potential (OrbMol-v2, with a cheap continuum), with single points by B3LYP-D4 in C-PCM water in PySCF, 2 runs (3 to 12 atoms): 18 to 103 s each on 8 vCPUs (AMD EPYC).", "relaxation of the likeliest forms by B3LYP-D4 in C-PCM water, in PySCF, 4 runs (3 to 9 atoms): 17 to 419 s each on 4 vCPUs (AMD EPYC).", "a search by a learned potential (OrbMol-v2, with a cheap continuum), with single points and forces by B3LYP-D4 in C-PCM water in PySCF, 2 runs (10 to 12 atoms): 115 to 175 s each on 8 vCPUs (AMD EPYC, Intel Xeon).", "a search by a learned potential (OrbMol-v2, with a cheap continuum and a closed-shell stand-in for the centre), with single points by B3LYP-D4 in C-PCM water in PySCF (12 atoms): 95 s on 8 vCPUs (AMD EPYC).", "a search by a learned potential (OrbMol-v2, with a cheap continuum and a closed-shell stand-in for the centre), with single points and forces by B3LYP-D4 in C-PCM water in PySCF, 2 runs (12 to 13 atoms): 201 to 208 s each on 8 vCPUs (AMD EPYC).", "vibrations by B3LYP-D4 in C-PCM water, in PySCF, 5 runs (2 to 9 atoms): 5 to 215 s each on 4 vCPUs (AMD EPYC, Intel Xeon).", "def2-TZVPD single points in PySCF, in four functionals in SMD water, and in ωB97M-V also in C-PCM and a vacuum, 13 runs (2 to 10 atoms): 5 to 303 s each on 4 vCPUs (AMD EPYC, Intel Xeon).", "a search for forms with more bound waters by a learned potential (OrbMol-v2, with a cheap continuum), with single points by B3LYP-D4 in C-PCM water in PySCF (12 atoms): 26 s on 8 vCPUs (AMD EPYC).", "a search of outer waters by a learned potential (OrbMol-v2, with a cheap continuum), 2 runs (45 to 46 atoms): 704 to 863 s each on 32 vCPUs (AMD EPYC).", "relaxation with outer waters by B3LYP-D4 in C-PCM water, in PySCF, 4 runs (45 to 46 atoms): 643 to 1,388 s each on 16 vCPUs (AMD EPYC, Intel Xeon).", "a search of outer waters by a learned potential (OrbMol-v2, with a cheap continuum), with a closed-shell stand-in for the centre, 2 runs (45 to 46 atoms): 842 to 984 s each on 32 vCPUs (AMD EPYC, Intel Xeon).", "vibrations with outer waters by B3LYP-D4 in C-PCM water, in PySCF, 4 runs (45 to 46 atoms): 1,313 to 1,682 s each on 32 vCPUs (AMD EPYC, Intel Xeon).", "def2-TZVPD single points in PySCF, in three functionals in SMD water, 2 runs (45 to 46 atoms): 821 to 1,322 s each on 16 vCPUs (AMD EPYC, Intel Xeon).", "relaxation of the likeliest forms by B3LYP-D4 in C-PCM water, in PySCF, 2 runs (10 atoms): 394 to 828 s each on 8 vCPUs (AMD EPYC, Intel Xeon).", "vibrations by B3LYP-D4 in C-PCM water, in PySCF (10 atoms): 122 s on 16 vCPUs (AMD EPYC).", "relaxation by B3LYP-D4 in C-PCM water, in PySCF (2 atoms): 17 s on 4 vCPUs (AMD EPYC)."]}